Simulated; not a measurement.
{"formula": "RbGaHfBr6", "space_group": "P-31c", "property": "orbital make-up of the electronic states", "method": {"name": "r²SCAN+rVV10, with Löwdin's projections of the states", "program": "our DFT code", "known_error": "In our tests on 61 crystals, our DFT code and VASP agreed within 0.05 eV on a centre and 1 point on a share nine times in ten, but another choice of orbitals often changes a share by 10 to 60% of itself, and typically moves a centre by 0.1 eV, or by 0.3 for an early metal's d and 0.7 for a metal's p."}, "notes": ["Our DFT code projects the states on free atoms' orbitals, made orthogonal by Löwdin's method, and our own script averages over energy, so counts and shares are approximate.", "A shell's centre is the mean energy of the middle 80% of its filled states, over all its element's atoms, and its marks are the means around their 10% and 90% points. Its count includes its share of the bonds, so a formally empty shell has one too.", "Energies are from the valence-band top, and states are counted down to −17 eV. A shell may have gaps between its marks, so its centre is a mean and needn't be a level. Weight in a distant band can pull a mark far out, and the centre too.", "The shares of the highest filled and the lowest empty state are means over any states that are degenerate with them. Those within 0.3 eV can differ, since a flatter band nearby can outweigh that state.", "The rest of the states lies in shells that aren't named, such as most elements' outer s, or in no orbital, as between the atoms. Most metals' empty p shells aren't projected on, so their neighbours' counts and shares take in part of that weight.", "These states are calculated without spin–orbit coupling, which would split Br 4p, Hf 5d and Rb 4p.", "The remaining notes are on the crystal's structure and ground state.", "The gap of a halide in r²SCAN+rVV10 is typically 25 to 35% too narrow, by our tests.", "With spin–orbit coupling a gap in r²SCAN+rVV10 is usually too narrow, so it needn't be nearer the real one than the gap without."], "structure": {"cell": {"a": 7.555, "c": 13.275}, "sites": [["Rb", "2b", 0, 0, 0], ["Ga", "2c", "1/3", "2/3", 0.25], ["Hf", "2d", "2/3", "1/3", 0.25], ["Br", "12i", 0.0434, 0.3936, 0.6359]], "relaxed_in": "r²SCAN+rVV10", "starting_structure": "a calculated one from the Alexandria database"}, "values": {"filled_shells": {"Rb 4p": {"electrons_per_atom": 6.0, "centre_eV": -9.98, "lower_mark_eV": -10.0, "upper_mark_eV": -10.0}, "Ga 4s": {"electrons_per_atom": 1.9, "centre_eV": -2.65, "lower_mark_eV": -4.7, "upper_mark_eV": 0.0}, "Ga 4p": {"electrons_per_atom": 0.9, "centre_eV": null, "lower_mark_eV": null, "upper_mark_eV": -1.6}, "Hf 5d": {"electrons_per_atom": 2.5, "centre_eV": null, "lower_mark_eV": null, "upper_mark_eV": -1.8}, "Br 4p": {"electrons_per_atom": 5.4, "centre_eV": -2.23, "lower_mark_eV": -3.7, "upper_mark_eV": -1.1}}, "shares_within_0.3_eV_of_the_valence_band_top_percent": {"Br 4p": 53, "Ga 4s": 39, "Hf 5d": 6, "the rest": 2}, "shares_within_0.3_eV_of_the_conduction_band_bottom_percent": {"Hf 5d": 75, "Br 4p": 16, "Ga 4p": 4, "the rest": 5}, "shares_of_the_highest_filled_state_percent": {"Br 4p": 55, "Ga 4s": 39, "Hf 5d": 5, "the rest": 1}, "shares_of_the_lowest_empty_state_percent": {"Hf 5d": 75, "Br 4p": 13, "Ga 4p": 6, "the rest": 6}}, "ground_state": {"method": "r²SCAN+rVV10", "program": "our DFT code", "energy_above_hull_meV_per_atom": 72, "magnetic_order": "none"}, "notes_on_the_results": {"notes": ["Part of Ga 4p lies far down, among the s bands, which pull its lower mark down to −14.5 eV, and can pull its centre too, which comes out at −4.55 eV, so neither is given as a value.", "Part of Hf 5d lies far down, among the s bands, which pull its lower mark down to −12.3 eV, and can pull its centre too, which comes out at −3.75 eV, so neither is given as a value.", "The highest energy at which Rb 4p holds most of the states is −9.96 eV, and the next band begins 5.10 eV above that."]}, "run_times": {"this_property": ["Our DFT code, r²SCAN+rVV10 single point with density of states (18 atoms, 48 k-points, 405-point k-mesh for the density of states): 20 s on 16 vCPUs (AMD EPYC)."]}}